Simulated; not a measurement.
{"formula": "TiBr4", "space_group": "Pa-3", "property": "relaxed structure and ground state", "method": {"name": "vdW-DF2", "program": "VASP 6.6.1", "in_general": "The crystal is relaxed with density functional theory in VASP, a plane-wave PAW code, using vdW-DF2, a nonlocal van der Waals functional, with spin. DFT starts from a learned potential's guess (PET-MAD or PET-OMat) where that lies near the starting structure, and from the starting structure too where the guess goes far. A few collinear magnetic orders are tried wherever a moment survives, and the relaxation keeps the starting symmetry unless such an order lowers it. All this is at 0 K, for perfectly ordered crystals, without zero-point energy, spin–orbit coupling or a Hubbard U. VASP gives the energies, forces and stresses, and our own optimiser moves the atoms and the cell, with the stress corrected for the finite cutoff."}, "structure": {"cell": {"a": 11.456}, "sites": [["Ti", "8c", 0.1295, 0.1295, 0.1295], ["Br", "8c", 0.249, 0.249, 0.249], ["Br", "24d", 0.0073, 0.249, 0.0123]], "relaxed_in": "vdW-DF2", "starting_structure": "a measured one from the Crystallography Open Database", "before_relaxation": {"space_group": "Pa-3", "cell": {"a": 11.258}, "sites": [["Ti", "8c", 0.1311, 0.1311, 0.1311], ["Br", "8c", 0.248, 0.248, 0.248], ["Br", "24d", 0.0094, 0.2482, 0.0165]]}}, "values": {"volume_Å3_per_atom": 37.58, "density_g_per_cm3": 3.25, "formation_energy_eV_per_atom": -1.29, "band_gap_eV": 2.45, "least_direct_gap_eV": 2.45, "magnetic_order": "none"}, "measured": ["Measured at an unlisted temperature: a = 11.258 Å (Zhurnal Neorganicheskoi Khimii 35, 882, 1990; COD 1535632). The relaxed volume is 5.4% larger. In the measured cell, the relaxed fractional coordinates put every atom within 0.06 Å of its measured place."], "notes_on_the_results": {"notes": ["Relaxed TiBr₄: space group Pa-3, 40 atoms in the primitive cell, 37.58 Å³ per atom, 3.25 g/cm³", "Neighbours: Ti has 4 Br at 2.37 Å [TiBr₄ tetrahedron]. Br1 has 1 Ti at 2.37 Å. Br2 has 1 Ti at 2.37 Å.", "The strongest bonds, judged by their lengths, form separate TiBr₄ groups, and the shortest contact between those is Br–Br at 4.03 Å.", "Formation energy: −1.290 eV per atom, from hcp Ti (space group P6_3/mmc) and solid Br₂ (space group Cmce).", "Magnetism: no moments survive from a start with parallel spins.", "Band gap (vdW-DF2): 2.45 eV, direct, at Γ."]}, "run_times": {"this_calculation": ["The learned potential PET-MAD, first guess at the structure, which DFT may not use (40 atoms): 17 s on 4 vCPUs (AMD EPYC).", "VASP, vdW-DF2 single point (40 atoms, 4 k-points, spin-polarised, light settings): 3.1 min on 32 vCPUs (AMD EPYC).", "The learned potential PET-OMat, finite-difference Hessian to precondition DFT's relaxation, 2 runs (40 atoms): 8 to 13 s each on 4 vCPUs (AMD EPYC).", "VASP, vdW-DF2 relaxation, 2 runs (40 atoms): 17 min (4 k-points, 6 steps) and 26 min (3×3×3 k-mesh, 3 steps) on 32 vCPUs (AMD EPYC).", "VASP, vdW-DF2 single point with band energies (40 atoms, 2×2×2 k-mesh, bands at 20 k-points): 11 min on 32 vCPUs (AMD EPYC).", "Together these used 31 vCPU-hours."]}}